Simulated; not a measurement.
{"formula": "BaMgF4", "space_group": "Cmc2_1", "property": "point defect", "of": {"defect": "La on Ba's site"}, "method": {"name": "r²SCAN supercell at one k-point, searched from several starting structures in PBEsol, corrected for its size, and set against HSE06's band edges", "program": "VASP 6.6.1, with our DFT code for the band edges and the permittivity, and pydefect 0.10.1 for the correction", "known_error": "Twenty donors' levels were 0.15 eV from measured ones on average, but the seven deeper than 0.1 eV were 0.4 off and the worst 1.4; formation energies were 0.5 eV off for Schottky and Frenkel pairs, nearly all in halides, and a like calculation of neutral oxygen vacancies was 0.8 eV off."}, "notes": ["Charges from +1 to −3 were calculated, in a supercell of 48 atoms whose images lie 9.5 Å apart. There, at one mean-value k-point, away from Γ, VASP relaxed 19 defect structures with PBEsol, and then, with r²SCAN, the best at each charge that the defect held. A relaxation stops, often at its first step in the second functional, once it is predicted to gain under 4 meV more in the first or 8 meV in the second, and that gain is counted. One that runs out of steps may have up to 50 meV left. The size correction (after Kumagai and Oba) uses a static permittivity of 8.0 to 15.4 by axis.", "Only the nearest neighbours are listed, so longer bonds may be left out.", "The remaining notes are on the crystal's structure and ground state.", "The gap of a halide in r²SCAN is typically 25 to 35% too narrow, by our tests."], "caution": "Some of these results are doubtful; see the notes after them.", "structure": {"cell": {"a": 4.124, "b": 14.477, "c": 5.819}, "sites": [["Ba", "4a", 0, 0.148, 0], ["Mg", "4a", 0, 0.4141, 0.0366], ["F", "4a", 0, 0.079, 0.5453], ["F", "4a", 0, 0.3039, 0.2337], ["F", "4a", 0, 0.333, 0.772], ["F", "4a", 0, 0.4753, 0.3462]], "relaxed_in": "r²SCAN", "starting_structure": "a measured one from the Crystallography Open Database"}, "values": {"stable_charges": null, "transition_levels": null}, "ground_state": {"method": "r²SCAN", "program": "our DFT code", "energy_above_hull_meV_per_atom": 4, "magnetic_order": "none"}, "notes_on_the_results": {"notes": ["The band edges are HSE06's, by our DFT code, 9.3 eV apart. Aligned by the mean electrostatic potential, HSE06's valence-band top lies 1.07 eV below r²SCAN's, and its conduction-band bottom 0.29 eV above r²SCAN's, whose gap is 7.95 eV with the supercell's settings. Unless it is said below, a deep level stays put while those edges move, so its depth changes by that edge's shift.", "The defect's levels aren't settled, since at a charge of −2 and −3 the whole cell rearranged. Started from the same rearrangement, the perfect supercell gains nothing that matters in PBEsol, so the rearrangement is the defect's own, and reaches too far for this cell.", "The study goes on without counting those runs of the defect, so none of the numbers below is settled. That leaves no calculated state at a charge of −2 and −3, though one there may be stable. It may lie far lower, so any formation energy below may be far too high, and any charge beyond those that were calculated is a guess. As the Fermi level rises through the gap, the defect's charge goes from +1 to 0, then −1. (+1/0) lies 8.48 eV above the valence-band top and 0.84 eV below the conduction-band bottom. (0/−1) lies 8.86 eV above the valence-band top and 0.46 eV below the conduction-band bottom. A missing state could only deepen the donor level.", "At a charge of +1, it has 9 F at 2.41 to 2.98 Å, where Ba had 9 F at 2.61 to 2.99 Å, and lies 0.3 Å off the site. At a charge of 0, with one unpaired electron and 81% of the atoms' spin on one La, it has 7 F at 2.45 to 2.75 Å, where Ba had 9 F at 2.61 to 2.99 Å (of which 2 F are now 3.08 to 3.11 Å away). At a charge of −1, it has 7 F at 2.34 to 2.71 Å, where Ba had 9 F at 2.61 to 2.99 Å (of which 2 F are now 3.17 to 3.93 Å away), and lies 0.3 Å off the site, and one F atom has moved 1.0 Å away from the defect's site.", "Formation energy, not settled: −2.11 eV with the Fermi level in mid-gap (−6.77 eV at the valence-band top and 1.25 eV at the conduction-band bottom), under the conditions of growth that favour the defect most, with chemical potentials, counted from the elements at 0 K, of −0.80 eV for La and −0.99 eV for Ba, in equilibrium with solid BaF₂ from the Materials Project, solid Ba₂Mg₃F₁₀ from the Materials Project, solid La₂Mg₁₇ from the Materials Project and solid Ba₄La₃F₁₇ (structure by analogy). Where the energy is below zero, the defect would form until it had moved the Fermi level. These energies put the crystal 4 meV per atom above its competing phases of other formulas, which is within the functional's error, so it is taken as level with them, which narrows the chemical potentials' range or fixes them.", "At a charge of 0 the defect can capture a hole from the valence-band top, which frees 8.48 eV. Its luminescence isn't settled, since its levels aren't, so these numbers are only for information. The atoms then move, by 2.8 amu^½ Å in mass-weighted distance, and give 1.44 eV to phonons, so the emission peaks at 7.04 eV. Of that relaxation, 0.76 eV is the correction for the cell's size, mostly for the ions' polarisation beyond it. The motion and its forces are only those within the cell. By the forces that set off that motion, the phonons' mean energy is 43 meV, and so the Huang–Rhys factor is 33. That makes the band 0.59 eV wide at half its height in the cold, and 0.71 eV at 300 K. The two states' parabolas cross 8.6 eV up, which is the classical barrier to capture without light. Any error in HSE06's gap passes into these energies.", "At a charge of −2 and −3 at least one starting structure didn't settle, or rearranged the whole cell, and is left out. Where La has a partly filled d or f shell, its levels are less sure, since r²SCAN misplaces such a shell.", "These further numbers aren't settled. States at a charge of −2 and −3 aren't counted, since the whole cell rearranged. If they are counted, then by r²SCAN's own states, at +1, 0, −1, −2 and −3, (0/−3) lies 0.62 eV below the conduction-band bottom, and the uncounted state at a charge of −2 misses being stable by 0.24 eV."]}, "run_times": {"this_property": ["Our DFT code, r²SCAN single point (12 atoms, 48 k-points): 9 s on 4 vCPUs (AMD EPYC).", "Our DFT code, HSE06 single point with band energies (12 atoms, 36 k-points, bands at 3 k-points): 46 s on 16 vCPUs (AMD EPYC).", "Our DFT code, r²SCAN single point with band energies (12 atoms, 135 k-points, bands at 4 k-points): 18 s on 4 vCPUs (AMD EPYC).", "Our DFT code, r²SCAN DFPT Γ-point phonons, permittivity and Born charges with their ground state (12 atoms, 48 k-points, further k-points of its own for the field's response): 18 s on 16 vCPUs (AMD EPYC).", "pydefect, finite-size charge corrections, 23 runs: 2 to 3 s each on 4 vCPUs (AMD EPYC), summing to 64 s.", "Its runs, timed or not, include those on the perfect crystal, and any on an element, but not those behind its hull of competing phases."]}}